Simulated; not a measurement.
{"formula": "ScNiAl3", "space_group": "P2_1/m", "property": "relaxed structure and formation energy", "method": {"name": "r²SCAN", "program": "dft", "known_error": "On alloys and other crystals with few anions or none in our tests, it missed measured formation enthalpies by 0.05 eV per atom and volumes by 1.5% on average. Its competing phases and elements may have used any of our builds. Put on one zero, their energies agreed within 0.13 meV per atom in nine of ten, but about one magnetic run in fifty ended in another state."}, "notes": ["A learned potential took the relaxation's first steps, and DFT finished it. No distortion of lower symmetry was looked for, except any that an order of spins or orbitals brings, so the crystal may be unstable against one.", "The hull is built from a list of measured and predicted phases of these elements, in the same method. Most of those were relaxed by a learned potential and then loosely by DFT, which in a few left the potential's cell as it was.", "In our tests the cohesive energies of 22 transition metals missed by 0.4 eV per atom on average, and a compound carries its elements' errors in proportion.", "The states at the Fermi level are averaged over about 0.1 eV.", "A label such as Al1 counts that element's sites, in the structure's order.", "The formation energy is relative to hcp Sc (ferromagnetic in r²SCAN, unlike the real metal; the moments lower that metal by about 40 meV per Sc atom), ferromagnetic fcc Ni and fcc Al."], "structure": {"cell": {"a": 6.437, "b": 3.9, "c": 6.661, "beta": 105.16}, "sites": [["Sc", "2e", 0.1993, 0.25, 0.175], ["Ni", "2e", 0.4625, 0.25, 0.7405], ["Al", "2e", 0.0845, 0.25, 0.6563], ["Al", "2e", 0.6523, 0.25, 0.4816], ["Al", "2e", 0.6632, 0.25, 0.093]], "relaxed_in": "r²SCAN", "before_relaxation": {"source": "a calculated one from the Alexandria database", "space_group": "P2_1/m", "cell": {"a": 6.466, "b": 3.927, "c": 6.701, "beta": 105.05}, "sites": [["Sc", "2e", 0.1991, 0.25, 0.1744], ["Ni", "2e", 0.4608, 0.25, 0.741], ["Al", "2e", 0.0816, 0.25, 0.6578], ["Al", "2e", 0.6534, 0.25, 0.4829], ["Al", "2e", 0.667, 0.25, 0.0929]]}}, "values": {"formation_energy_eV_per_atom": -0.562, "energy_above_hull_meV_per_atom": 49, "cohesive_energy_eV_per_atom": 4.45, "band_gap_eV": 0.0, "states_at_fermi_level_per_eV_per_atom": 0.41, "unenhanced_sommerfeld_coefficient_mJ_per_K2_per_mol_of_atoms": 0.97, "density_g_per_cm3": 3.8, "volume_Å3_per_atom": 16.14, "magnetic_order": "none", "dimensions_of_bonding": 3, "is_polar": false, "nearest_neighbours_Å": {"Ni–Al": 2.35, "Sc–Ni": 2.87}, "neighbours": {"Sc": "2 Ni at 2.87 Å, 11 Al at 2.93 to 3.47 Å and 2 Sc at 3.56 Å", "Ni": "7 Al at 2.35 to 2.48 Å and 2 Sc at 2.87 Å", "Al1": "1 Ni at 2.35 Å, 7 Al at 2.72 to 2.89 Å and 4 Sc (2 at 3.08, 1 at 3.34 and 1 at 3.47 Å)", "Al2": "3 Ni (1 at 2.36 and 2 at 2.44 Å), 6 Al at 2.61 to 2.89 Å and 3 Sc (2 at 2.97 and 1 at 3.09 Å) [distorted cuboctahedron]", "Al3": "3 Ni (1 at 2.37 and 2 at 2.48 Å), 5 Al (1 at 2.61, 2 at 2.79 and 2 at 2.90 Å) and 4 Sc (2 at 2.93, 1 at 3.17 and 1 at 3.35 Å) [distorted cuboctahedron]"}, "shortest_distances_of_other_pairs_Å": {"Ni–Ni": 3.89}, "lowest_mixture_of_other_formulas": [{"formula": "ScNiAl2", "space_group": "Cmcm", "share_of_atoms": 0.48, "formation_energy_eV_per_atom": -0.686, "structure_is_from": "the Materials Project"}, {"formula": "ScAl3", "space_group": "Pm-3m", "share_of_atoms": 0.32, "formation_energy_eV_per_atom": -0.481, "structure_is_from": "the Materials Project"}, {"formula": "Ni2Al3", "space_group": "P-3m1", "share_of_atoms": 0.2, "formation_energy_eV_per_atom": -0.64, "structure_is_from": "the Materials Project"}], "energy_above_that_mixture_meV_per_atom": 49}, "notes_on_the_results": {"notes": ["Another structure of this formula, one built by analogy with a form of YNiAl₃, in space group Pnma, lies 13 meV per atom below the crystal. That structure has a formation energy of −0.575 eV per atom and 16.1 Å³ per atom, and is listed with 20 atoms in its primitive cell. On its own mesh of k-points, that structure's gap is zero in r²SCAN.", "No lower state came from starting with parallel or opposed spins."]}, "run_times": {"relaxation_and_ground_state": ["The learned potential PET-OMat, first guess at the structure, which DFT may not use (10 atoms): 14 s on 4 vCPUs (AMD EPYC).", "r²SCAN single point, 6 runs (10 atoms): from 11 s to 32 s (both of those: 210 k-points, light settings) on 4 vCPUs (Intel Xeon), summing to 88 s.", "r²SCAN single point, 9 runs: from 4 s (10 atoms, 210 k-points, spin-polarised, light settings) to 22 s (20 atoms, 105 k-points, spin-polarised, light settings) on 16 vCPUs, summing to 1.7 min.", "r²SCAN relaxation (10 atoms, 240 k-points, 6 steps): 10 s on 16 vCPUs (AMD EPYC).", "r²SCAN single point with band energies (10 atoms, 280 k-points, bands at 388 k-points): 8 s on 16 vCPUs (Intel Xeon).", "Together these used 39 vCPU-minutes."]}}